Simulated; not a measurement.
{"material": "amorphous SiO₂/largely crystalline HfO₂ with an oxide layer of 50% B and 50% In", "family": "dipole layers between amorphous silica and largely crystalline hafnia", "design": {"dopant": "B", "codopant": "In", "share": 50}, "added_cations_1e14_per_cm2": {"B": 3.63, "In": 3.63}, "method": "Learned potentials made this structure. NEP89 quenched the two films, and PET-MAD relaxed them, and then, with every mass set to 25 u, melted the middle of the stack at 5000 K, held it at 3200 K for 4.5 ps, cooled it to 1400 K in 9 ps and then to 100 K, and relaxed it. r²SCAN at 500 eV (PAW, Γ point, dipole correction) then relaxed it for up to 12 steps, towards 0.12 eV/Å. Atoms tagged 0 stayed where the potentials put them, and those tagged 2 moved as one body. The undoped stacks' and crystalline oxides' values were calculated beforehand in the DFT code, with the same PAW files. A threshold shift is the vacuum step of a blank, which is the same stack with a layer of HfO₂, less this stack's.", "check_against_measurements": "This method missed its check: for six elements, differences between mean shifts were 0.32 V off, where 0.25 was allowed and predicting no change gives 0.44. That supports a large change's direction, and not its size. The other quantities are unchecked. No measured shift was compared for B. No measured shift was compared for In.", "limits": "There is no silicon channel, gate metal or fixed charge, and the layer was put at the interface by hand. The potentials have no explicit long-range electrostatics. PET-MAD's energies favour large dipoles more than r²SCAN's do, so it probably exaggerates differences between layers. The slab's free faces can set its gap. The melt's height is fixed by an assumed volume for each oxide, which the added thickness mostly repeats.", "note": "This is one small glass. Its step scatters from glass to glass by 0.6 to 1.2 V, depending on the layer, so only the mean of many is a prediction. A state's shares are as the DFT code divides it among the atoms, and another division would give other shares.", "zero_of_the_shifts": "The blank only adds HfO₂ to HfO₂, which should shift nothing, yet its vacuum step lies 0.26 ± 0.05 V from that of the stack with no layer, for an unknown cause. So the zero of these shifts is unsure by about that much, and those from the blank were mostly more negative than the measured ones. This layer's mean shift is negative from the blank and positive from the stack with no layer, so the calculation doesn't show which way it moves a threshold.", "threshold_shift_of_all_cells_V": {"mean": -0.071, "standard_error": 0.074, "cells": 126, "mean_from_the_stack_with_no_layer": 0.189}, "r2SCAN": {"vacuum_step_hafnia_less_silica_eV": -2.577, "slab_gap_eV": 3.491, "highest_filled_state_shares": {"O": 0.96, "Si": 0.03, "Hf": 0.0, "In": 0.01, "B": 0.0}, "lowest_empty_state_shares": {"O": 0.54, "Si": 0.03, "Hf": 0.07, "In": 0.35, "B": 0.02}, "threshold_shift_V": 1.486, "largest_force_left_eV_per_angstrom": 0.08, "dopants": {"B": {"effective_coordination_number": 3.16, "oxygen_bond_angstrom": 1.389, "share_of_its_oxygens_on_Si": 0.38, "share_of_its_oxygens_on_Hf": 0.46}, "In": {"effective_coordination_number": 4.15, "oxygen_bond_angstrom": 2.092, "share_of_its_oxygens_on_Si": 0.47, "share_of_its_oxygens_on_Hf": 0.4}}, "Si_O_Si_bridges": 41, "oxygens_on_one_Si": 14, "O_O_bonds": 0}, "structure_from_the_learned_potentials": {"cell_angstrom": [10.5, 10.5, 29.0], "elements": "O O O Si O O Si Si O O O O O O Si O O Si Si O O O Si O O Si Si Si Si O O O Si Si O O O O O O O O O Si O Si O O O O O O Si Si Si O Si O Si O Si O O Si O Si Si O O O O O O O Hf Hf O O O Hf O O O Hf O Hf Hf O O O O Hf O Hf O O Hf O Hf O Hf O O Hf O Hf O O O O O O Hf O O O O Hf Hf Hf O O O O O Hf O Hf O O O Hf Hf Hf O O Hf O Hf O O O O O In O B O O O In O O O O O B In O O B B In O", "tags": "01010100010011000111100111110000001010000111001100110011100000001111001121211112211112222111111121111222212212222111221122211112121121122122112111111111111111111111", "positions_angstrom": [[1.491, 1.993, 8.892], [2.204, 4.441, 10.207], [9.067, 2.102, 5.386], [5.956, 9.474, 10.787], [9.126, 8.83, 7.543], [3.99, 5.527, 14.839], [10.117, 4.784, 8.267], [3.852, 3.66, 6.555], [1.049, 8.034, 7.61], [4.789, 8.448, 10.35], [8.272, 7.332, 5.543], [5.706, 0.946, 8.113], [7.362, 1.915, 10.093], [0.636, 10.148, 8.568], [5.2, 6.271, 7.169], [8.322, 10.027, 5.348], [3.523, 3.583, 8.115], [1.411, 0.539, 9.635], [2.425, 5.805, 11.085], [1.165, 5.728, 12.169], [2.126, 2.355, 15.86], [2.605, 4.09, 5.642], [10.39, 8.672, 8.546], [2.866, 0.112, 10.238], [8.644, 0.178, 11.419], [0.826, 1.528, 16.412], [10.362, 5.477, 13.092], [8.233, 1.747, 11.495], [1.323, 4.971, 6.017], [8.034, 4.657, 5.739], [4.728, 7.453, 6.163], [4.507, 6.543, 8.617], [7.152, 0.854, 8.864], [3.943, 8.838, 6.459], [2.453, 7.149, 10.07], [4.949, 4.838, 6.465], [9.947, 4.724, 9.846], [9.481, 3.463, 7.563], [6.614, 1.457, 5.667], [8.233, 0.871, 7.645], [0.058, 4.29, 5.277], [6.961, 9.875, 9.56], [4.428, 3.448, 15.97], [3.756, 7.808, 9.287], [1.112, 4.947, 7.645], [1.286, 8.006, 5.998], [0.538, 0.381, 10.996], [3.833, 2.445, 10.324], [4.82, 10.1, 6.032], [6.773, 6.34, 7.43], [0.935, 2.139, 17.948], [9.932, 8.53, 10.105], [9.26, 3.594, 5.946], [5.319, 1.043, 6.522], [2.698, 3.123, 9.391], [1.925, 8.105, 13.532], [3.773, 1.092, 11.203], [9.29, 6.03, 7.628], [9.034, 8.709, 5.919], [0.013, 8.662, 5.269], [8.076, 6.075, 6.546], [2.578, 8.879, 5.609], [1.52, 6.485, 5.52], [8.101, 0.973, 6.022], [6.768, 8.853, 12.035], [0.394, 8.288, 13.857], [9.946, 9.728, 11.259], [10.073, 9.035, 12.683], [3.565, 8.89, 8.038], [4.25, 2.17, 6.126], [5.215, 0.349, 11.326], [7.538, 0.043, 15.549], [6.95, 5.309, 23.024], [7.068, 3.99, 19.776], [4.238, 5.546, 23.124], [4.799, 8.905, 19.504], [7.783, 6.993, 15.698], [3.32, 10.324, 15.048], [2.747, 5.478, 17.735], [4.354, 1.644, 23.164], [8.262, 0.195, 23.166], [10.499, 8.542, 17.574], [6.863, 1.974, 17.313], [9.52, 8.981, 19.275], [5.287, 0.592, 14.207], [7.019, 7.237, 22.338], [1.456, 3.502, 21.555], [5.316, 7.259, 23.557], [0.036, 3.426, 23.143], [9.508, 3.541, 19.109], [0.453, 10.292, 19.859], [9.187, 5.579, 15.826], [8.889, 0.257, 18.255], [3.192, 9.807, 16.993], [0.436, 1.852, 21.052], [10.462, 7.186, 19.7], [9.612, 9.017, 22.959], [2.436, 6.587, 20.102], [3.893, 5.406, 19.387], [7.692, 8.507, 18.305], [9.898, 1.629, 19.277], [8.078, 7.995, 23.731], [8.365, 6.119, 21.193], [9.228, 5.046, 22.718], [5.745, 1.893, 21.731], [2.984, 2.93, 17.799], [2.768, 2.053, 22.082], [4.948, 5.333, 21.309], [3.565, 1.055, 17.908], [2.384, 4.959, 22.561], [3.033, 10.435, 23.323], [8.537, 8.95, 21.249], [6.44, 3.815, 21.576], [4.947, 8.718, 14.237], [3.488, 9.571, 20.994], [4.738, 3.694, 18.608], [10.311, 6.706, 23.204], [4.227, 8.873, 22.793], [6.588, 7.204, 17.22], [6.994, 0.007, 17.601], [4.685, 3.594, 23.638], [5.546, 10.454, 23.284], [8.073, 3.233, 22.622], [7.923, 4.005, 16.003], [1.918, 8.186, 16.404], [9.271, 5.441, 19.367], [2.982, 8.64, 18.618], [9.439, 1.738, 22.501], [2.459, 3.694, 19.755], [0.26, 0.289, 23.111], [5.234, 6.975, 19.04], [6.606, 3.888, 17.784], [6.882, 0.053, 21.658], [1.496, 7.054, 18.14], [7.736, 5.725, 18.045], [2.931, 7.287, 23.019], [1.741, 0.157, 21.59], [6.157, 10.454, 19.552], [1.348, 6.764, 21.812], [5.853, 8.708, 21.39], [1.21, 10.445, 16.691], [0.095, 5.028, 21.125], [0.89, 8.733, 21.927], [8.433, 1.262, 20.791], [7.043, 10.063, 13.59], [10.193, 4.505, 14.379], [4.505, 9.985, 14.453], [7.649, 1.753, 13.05], [10.459, 9.042, 15.208], [3.134, 1.514, 12.618], [3.672, 2.044, 14.468], [9.368, 2.881, 11.268], [10.066, 6.842, 13.989], [10.012, 1.724, 15.615], [10.363, 5.78, 17.476], [5.512, 5.416, 16.707], [0.675, 9.029, 16.399], [3.705, 7.126, 13.61], [5.293, 9.16, 17.324], [3.75, 5.921, 11.969], [4.598, 4.856, 15.789], [9.473, 4.224, 11.023], [8.095, 2.096, 15.19], [9.182, 5.106, 12.028]]}, "structure_after_r2SCAN": {"cell_angstrom": [10.5, 10.5, 29.0], "elements": "O O O Si O O Si Si O O O O O O Si O O Si Si O O O Si O O Si Si Si Si O O O Si Si O O O O O O O O O Si O Si O O O O O O Si Si Si O Si O Si O Si O O Si O Si Si O O O O O O O Hf Hf O O O Hf O O O Hf O Hf Hf O O O O Hf O Hf O O Hf O Hf O Hf O O Hf O Hf O O O O O O Hf O O O O Hf Hf Hf O O O O O Hf O Hf O O O Hf Hf Hf O O Hf O Hf O O O O O In O B O O O In O O O O O B In O O B B In O", "tags": "01010100010011000111100111110000001010000111001100110011100000001111001121211112211112222111111121111222212212222111221122211112121121122122112111111111111111111111", "positions_angstrom": [[1.491, 1.993, 8.892], [2.221, 4.409, 10.176], [9.067, 2.102, 5.386], [5.992, 9.423, 10.714], [9.126, 8.83, 7.543], [4.132, 5.485, 14.707], [10.117, 4.784, 8.267], [3.852, 3.66, 6.555], [1.049, 8.034, 7.61], [4.784, 8.426, 10.341], [8.272, 7.332, 5.543], [5.706, 0.946, 8.113], [7.378, 1.905, 10.09], [0.593, 10.167, 8.566], [5.2, 6.271, 7.169], [8.322, 10.027, 5.348], [3.523, 3.583, 8.115], [1.424, 0.525, 9.612], [2.509, 5.768, 11.022], [1.319, 5.632, 12.169], [2.294, 2.25, 15.689], [2.605, 4.09, 5.642], [10.39, 8.672, 8.546], [2.906, 0.078, 10.122], [8.707, 0.151, 11.362], [1.017, 1.395, 16.242], [10.532, 5.369, 13.083], [8.31, 1.73, 11.436], [1.323, 4.971, 6.017], [8.034, 4.657, 5.739], [4.728, 7.453, 6.163], [4.507, 6.543, 8.617], [7.152, 0.854, 8.864], [3.943, 8.838, 6.459], [2.448, 7.133, 10.047], [4.949, 4.838, 6.465], [9.968, 4.754, 9.847], [9.481, 3.463, 7.563], [6.614, 1.457, 5.667], [8.233, 0.871, 7.645], [0.058, 4.29, 5.277], [6.993, 9.848, 9.5], [4.593, 3.364, 15.78], [3.75, 7.803, 9.273], [1.112, 4.947, 7.645], [1.286, 8.006, 5.998], [0.63, 0.295, 11.02], [3.866, 2.415, 10.283], [4.82, 10.1, 6.032], [6.773, 6.34, 7.43], [1.123, 2.016, 17.777], [9.97, 8.476, 10.098], [9.26, 3.594, 5.946], [5.319, 1.043, 6.522], [2.711, 3.093, 9.376], [2.018, 8.095, 13.3], [3.821, 1.028, 11.104], [9.29, 6.03, 7.628], [9.034, 8.709, 5.919], [0.013, 8.662, 5.269], [8.076, 6.075, 6.546], [2.578, 8.879, 5.609], [1.52, 6.485, 5.52], [8.101, 0.973, 6.022], [6.84, 8.768, 11.917], [0.504, 8.221, 13.734], [9.996, 9.675, 11.234], [10.04, 8.946, 12.651], [3.565, 8.89, 8.038], [4.25, 2.17, 6.126], [5.268, 0.307, 11.239], [7.728, -0.096, 15.393], [7.149, 5.159, 22.824], [7.263, 3.893, 19.583], [4.437, 5.396, 22.924], [5.007, 8.764, 19.312], [7.951, 6.9, 15.52], [3.472, 10.258, 14.877], [2.963, 5.356, 17.542], [4.554, 1.494, 22.963], [8.461, 0.045, 22.966], [10.709, 8.392, 17.409], [7.08, 1.848, 17.15], [9.716, 8.832, 19.087], [5.456, 0.501, 14.051], [7.219, 7.087, 22.137], [1.655, 3.352, 21.354], [5.516, 7.109, 23.356], [0.235, 3.277, 22.943], [9.692, 3.389, 18.941], [0.656, 10.148, 19.668], [9.34, 5.478, 15.746], [9.093, 0.109, 18.063], [3.399, 9.681, 16.805], [0.633, 1.711, 20.854], [10.673, 7.05, 19.544], [9.812, 8.867, 22.759], [2.654, 6.451, 19.911], [4.109, 5.27, 19.187], [7.891, 8.367, 18.129], [10.096, 1.478, 19.081], [8.278, 7.845, 23.53], [8.564, 5.97, 20.992], [9.427, 4.896, 22.517], [5.944, 1.743, 21.53], [3.163, 2.808, 17.612], [2.968, 1.903, 21.881], [5.148, 5.184, 21.109], [3.759, 0.932, 17.709], [2.583, 4.809, 22.36], [3.232, 10.286, 23.123], [8.736, 8.8, 21.048], [6.639, 3.665, 21.375], [5.079, 8.631, 14.108], [3.69, 9.429, 20.796], [4.929, 3.553, 18.416], [10.51, 6.556, 23.003], [4.427, 8.723, 22.593], [6.765, 7.087, 17.03], [7.2, -0.129, 17.412], [4.884, 3.444, 23.438], [5.745, 10.304, 23.083], [8.272, 3.084, 22.422], [8.091, 3.888, 15.845], [2.119, 8.06, 16.213], [9.477, 5.295, 19.178], [3.196, 8.505, 18.426], [9.639, 1.588, 22.3], [2.657, 3.566, 19.564], [0.46, 0.139, 22.91], [5.449, 6.834, 18.868], [6.797, 3.761, 17.598], [7.081, -0.096, 21.457], [1.717, 6.927, 17.965], [7.974, 5.59, 17.805], [3.13, 7.137, 22.819], [1.941, 0.007, 21.39], [6.356, 10.317, 19.369], [1.547, 6.614, 21.612], [6.052, 8.558, 21.19], [1.418, 10.323, 16.572], [0.295, 4.874, 20.927], [1.089, 8.583, 21.726], [8.631, 1.108, 20.598], [7.214, 9.958, 13.454], [10.409, 4.397, 14.368], [4.655, 9.907, 14.289], [7.74, 1.74, 12.981], [10.642, 8.991, 15.089], [3.173, 1.4, 12.526], [3.848, 1.966, 14.306], [9.463, 2.832, 11.183], [10.257, 6.744, 13.96], [10.184, 1.562, 15.469], [10.588, 5.635, 17.351], [5.702, 5.3, 16.532], [0.885, 8.922, 16.251], [3.799, 7.085, 13.474], [5.502, 9.024, 17.138], [3.878, 5.89, 11.834], [4.761, 4.777, 15.616], [9.555, 4.188, 11.01], [8.275, 1.984, 15.047], [9.311, 5.015, 12.073]]}, "run_times": ["melt and quench of 2 cells with the learned potential PET-MAD, 64 runs (164 atoms): 2,041 to 6,182 s each on 4 vCPUs (AMD EPYC, Intel Xeon).", "r²SCAN relaxation, 128 runs (164 atoms): 115 to 1,090 s each on 16 vCPUs (AMD EPYC, Intel Xeon).", "HSE06 single point, 4 runs (164 atoms): 442 to 849 s each on 16 vCPUs (AMD EPYC, Intel Xeon)."]}